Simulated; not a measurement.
{"formula": "Rb4Y3SbS8", "space_group": "R-3m", "property": "refractive index and optical absorption", "method": {"name": "r²SCAN+rVV10 by independent particles, moved to HSE06's gap, without excitons, local fields, phonons or spin–orbit coupling", "program": "dft", "known_error": "In our tests on 54 crystals with direct gaps over 1.2 eV, it missed the refractive index measured below the gap by 3% on average, while Abbe numbers were about a quarter too high, and absorption near the edge was often only half the measured."}, "notes": ["The onsets share the error of HSE06's gap. In our tests on 150 semiconductors to which it gave 1 to 4 eV, HSE06 missed the measured gap by 0.3 eV on average, and was up to about 1 eV too narrow in ionic ones.", "Coordinates of k are in the reciprocal axes of the conventional cell.", "The remaining notes are on the crystal's structure and ground state.", "The gap in r²SCAN+rVV10 is typically 20 to 30% too narrow, by our tests."], "values": {"refractive_index_at_long_wavelengths": 2.34, "electronic_permittivity": 5.47, "refractive_index_at_589_nm": 2.52, "refractive_index_at_589_nm_by_polarisation": {"across c": 2.59, "along c": 2.35}, "birefringence_at_long_wavelengths": 0.165, "birefringence_at_589_nm": 0.239, "abbe_number": 8.9, "onset_of_direct_absorption_at_1_per_μm_eV": 3.06, "onset_above_band_gap_eV": 0.41, "onset_of_direct_absorption_at_10_per_μm_eV": 3.28, "direct_absorption_at_589_nm_per_μm": 0, "efficiency_of_an_ideal_solar_cell_0.5_μm_thick_by_direct_absorption_percent": 3.3}, "structure": {"cell": {"a": 8.11, "c": 22.768}, "sites": [["Rb", "3a", 0, 0, 0], ["Rb", "9e", 0.5, 0, 0], ["Y", "9d", 0.5, 0, 0.5], ["Sb", "3b", 0, 0, 0.5], ["S", "6c", 0, 0, 0.2314], ["S", "18h", 0.1659, 0.8341, 0.1019]], "relaxed_in": "r²SCAN+rVV10", "starting_structure": "a calculated one from the Alexandria database"}, "ground_state": {"method": "r²SCAN+rVV10", "program": "dft", "energy_above_hull_meV_per_atom": 17, "magnetic_order": "none"}, "notes_on_the_results": {"notes": ["Every transition is moved up by 0.40 eV, which makes the least direct gap 3.06 eV, as in HSE06. The band gap in HSE06 is 2.64 eV, and without phonons nothing is absorbed between the two. The calculated cell is nearly 4 copies of a smaller one, whose bands it folds together, so the least direct gap here may be an indirect gap of that smaller cell.", "The transition across r²SCAN+rVV10's least direct gap, at the zone-boundary point k = (0.5, 0, 0.5) in this cell's folded zone, is allowed: its Kane energy 2|p|²/m is 2.32 eV, as a mean over polarisations (3.3 across c and 0.31 along c).", "The polarisations' onsets lie close together: their spread, from where one reaches 1 per μm to where all do, is 0.06 eV.", "Up to 10 eV, the mean ε₂, smoothed by 0.1 eV, has peaks of 5.6 at 3.6 eV, 7.5 at 5.4 eV and 6.4 at 6.8 eV.", "Sunlight (AM1.5G) offers 4.6 mA/cm² above the band gap of 2.64 eV, of which a film 500 nm thick on a mirror, with no reflection at its front, absorbs 1.5 by direct transitions. With only the radiative loss of a perfect absorber with that gap, a film's efficiency would be 3.3%."]}, "run_times": {"this_property": ["HSE06 single point with band energies (16 atoms, 25 k-points, bands at 5 k-points): 54 s on 16 vCPUs (Intel Xeon).", "r²SCAN+rVV10 single point with independent-particle optics (16 atoms, 50 k-points, 159 bands, k·p interpolation between the k-points): 2.2 min on 4 vCPUs (Intel Xeon).", "r²SCAN+rVV10 single point with independent-particle optics (16 atoms, 50 k-points, 1 k-point for the optics, 49 empty bands): 65 s on 4 vCPUs (Intel Xeon).", "Together these used 28 vCPU-minutes."]}}